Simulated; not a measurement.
{"formula": "La4C5Cl2", "space_group": "C2/m", "property": "orbital make-up of the electronic states", "method": {"name": "r²SCAN, with Löwdin's projections of the states", "program": "our DFT code", "known_error": "In our tests on 61 crystals, our DFT code and VASP agreed within 0.05 eV on a centre and 1 point on a share nine times in ten, but another choice of orbitals often changes a share by 10 to 60% of itself, and typically moves a centre by 0.1 eV, or by 0.3 for an early metal's d and 0.7 for a metal's p."}, "notes": ["Our DFT code projects the states on free atoms' orbitals, made orthogonal by Löwdin's method, and our own script averages over energy, so counts and shares are approximate.", "A shell's centre is the mean energy of the middle 80% of its filled states, over all its element's atoms, and its marks are the means around their 10% and 90% points. Its count includes its share of the bonds, so a formally empty shell has one too.", "Energies are from the Fermi level, and states are counted down to −12 eV, or −17 for La 5d, C 2p and Cl 3p. A shell may have gaps between its marks, so its centre is a mean and needn't be a level. Weight in a distant band can pull a mark far out, and the centre too.", "Densities of states are of both spins, and are converged to about 5%, except beside narrow peaks and in dips. Those at the Fermi level are averaged over about 0.1 eV, so beside a steep edge they take in its tail.", "The rest of the states lies in shells that aren't named, such as most elements' outer s, or in no orbital, as between the atoms. Most metals' empty p shells aren't projected on, so their neighbours' counts and shares take in part of that weight.", "The d shell of La is wide enough to take in part of the neighbours' states, so its weight in the filled states and at the Fermi level can be too high.", "The f shell of La is empty in the free atom, so its count is mixed in from other states, and its weight in the filled states and at the Fermi level depends much on the projection."], "values": {"filled_shells": {"La 5d": {"electrons_per_atom": 1.8, "centre_eV": -3.43, "lower_mark_eV": -7.7, "upper_mark_eV": -0.3}, "La 4f": {"electrons_per_atom": 0.2, "centre_eV": -2.66, "lower_mark_eV": -6.2, "upper_mark_eV": -0.2}, "C 2p": {"electrons_per_atom": 3.0, "centre_eV": -4.38, "lower_mark_eV": null, "upper_mark_eV": -1.9}, "Cl 3p": {"electrons_per_atom": 5.4, "centre_eV": -5.78, "lower_mark_eV": -6.5, "upper_mark_eV": -4.8}}, "states_at_the_fermi_level_per_eV_per_atom": 0.36, "mean_states_per_eV_per_atom_in_ranges_from_the_fermi_level": {"−1.5 to 0 eV": 0.25, "−0.3 to 0 eV": 0.33, "0 to 0.3 eV": 0.36, "0 to 1.5 eV": 0.46}, "shares_at_the_fermi_level_percent": {"La 5d": 56, "C 2p": 28, "La 4f": 12, "Cl 3p": 1, "the rest": 3}, "states_at_the_fermi_level_per_eV_per_atom_of_its_element": {"La 5d": 0.56, "La 4f": 0.12, "C 2p": 0.22, "Cl 3p": 0.024}}, "structure": {"cell": {"a": 22.641, "b": 3.959, "c": 10.251, "beta": 95.46}, "sites": [["La", "4i", 0.0463, 0, 0.1482], ["La", "4i", 0.1754, 0, 0.5248], ["La", "4i", 0.2752, 0, 0.8333], ["La", "4i", 0.3824, 0, 0.1459], ["C", "4i", 0.1446, 0, 0.0457], ["C", "4i", 0.1899, 0, 0.976], ["C", "4i", 0.2514, 0, 0.3691], ["C", "4i", 0.2964, 0, 0.2958], ["C", "4i", 0.476, 0, 0.0335], ["Cl", "4i", 0.0574, 0, 0.6656], ["Cl", "4i", 0.3957, 0, 0.6531]], "relaxed_in": "r²SCAN", "starting_structure": "a calculated one from the Materials Project"}, "ground_state": {"method": "r²SCAN", "program": "our DFT code", "energy_above_hull_meV_per_atom": 13, "magnetic_order": "none"}, "notes_on_the_results": {"notes": ["Part of C 2p lies far down, among the s bands, which pull its lower mark down to −9.3 eV, so that isn't given as a value.", "Within 1.5 eV of the Fermi level the density of states, per eV and atom and averaged over about 0.1 eV, is highest (0.64) at +1.25 eV. Within 1.5 eV of the Fermi level it is lowest (0.11) at the lower end of that range."]}, "run_times": {"this_property": ["Our DFT code, r²SCAN single point with density of states (22 atoms, 324 k-points, 2,023-point k-mesh for the density of states): 11 min on 16 vCPUs (AMD EPYC)."]}}